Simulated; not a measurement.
{"formula": "Ca4IrZn", "space_group": "C2/c", "property": "optical response and colour of a metal", "method": {"name": "r²SCAN", "program": "dft", "known_error": "In our tests on 21 metals, its reflectance near 633 nm missed the measured one by 4 percentage points in the median, but by 19 to 28 in copper, TiN and AuAl₂, and in an earlier test by 38 in VN."}, "notes": ["The spectrum is that of independent particles, without local fields or spin–orbit coupling. The free electrons' damping isn't calculated, but taken as 0.1 eV. The transitions between bands are smeared by 0.1 eV, and their lifetimes, which would smooth peaks and dips, are left out.", "A reflectance is a flat surface's at normal incidence, and the colour is that of its mirror reflection in daylight. They and ε are means over polarisations. The film is free-standing and has that mean ε, and the sunlight is AM1.5G. The sphere is far smaller than the wavelength, and a value for a range is a mean over photon energy.", "The lowest plasmon is taken as the first energy at which ε₁ rises through zero with an ε₂ under 2, or under 5 if that zero is sharp. The strongest peak of energy loss can lie far higher. Over 8 eV ε₁ often grazes zero, so the plasmon can be many eV wide, and another zero could have counted. Its energy hasn't been tested against measurement."], "values": {"unscreened_plasma_energy_of_free_electrons_eV": 2.68, "least_unscreened_plasma_energy_over_polarisations_eV": 2.31, "polarisation_of_plasmon_and_onset": "in the direction in which the crystal conducts best", "lowest_plasmon_eV": 10.14, "interband_onset_eV": null, "reflectance_percent": {"450 nm": 49, "550 nm": 60, "633 nm": 63, "650 nm": 63}, "permittivity_at_633_nm": {"ε1": -8.0, "ε2": 11}, "interband_ε2": {"0.5 eV": 77, "0.75 eV": 49, "1 eV": 36, "1.25 eV": 25, "1.5 eV": 17, "2 eV": 10, "3 eV": 4.8, "5 eV": 3.8}, "plasmonic_quality_−ε1/ε2_at_633_nm": 0.73, "colour_CIELAB": {"L*": 82, "a*": 0, "b*": 10, "C*": 10}, "sunlight_absorbed_by_an_opaque_piece_percent": 37, "daylight_through_a_10_nm_film_percent": 43, "width_of_hyperbolic_range_eV": 0.0, "absorption_of_a_small_sphere_in_water_um2_per_um3": {"400 to 700 nm": 37, "700 to 1350 nm": 6.2}, "mean_interband_ε2_from_800_to_2500_nm": 38}, "structure": {"cell": {"a": 9.219, "b": 13.574, "c": 6.361, "beta": 119.42}, "sites": [["Ca", "8f", 0.1146, 0.1693, 0.0819], ["Ca", "8f", 0.2133, 0.4354, 0.2986], ["Ir", "4e", 0, 0.0007, 0.25], ["Zn", "4e", 0, 0.6353, 0.25]], "relaxed_in": "r²SCAN", "starting_structure": "a calculated one from the Alexandria database"}, "ground_state": {"method": "r²SCAN", "program": "dft", "energy_above_hull_meV_per_atom": 24, "magnetic_order": "none"}, "notes_on_the_results": {"notes": ["The free electrons' plasma energy is 2.68 eV (3.3 at 58° from a, 2.3 at 28° from c and 2.3 along b). The plasmon is given for light polarised in the direction in which the crystal conducts best. That polarisation's ε₁ first rises through zero at 3.78 eV, but with an ε₂ of 3.2 that is too damped to count as a plasmon. With such a loss a zero counts only if its width is under a fifth of its energy, and this one's width is 1.08 eV. The lowest zero that is sharp, or has little loss, is the plasmon at 10.14 eV.", "Up to 8 eV, the mean ε₂ of the transitions between bands has a local peak of 5.7 at 4.3 eV. For light polarised in the direction in which the crystal conducts best, the ε₂ of the transitions between bands is already over 1 at 0.3 eV, the lowest energy that is looked at, so no onset is given. A clear window, in which it stays under 1 just above the plasmon, is looked for only where the plasmon lies under 5 eV.", "At 633 nm, depending on the polarisation, the reflectance runs from 61 to 66%, a contrast of 5 points.", "Between 0.5 and 5 eV, a small sphere of it in water absorbs with its most prominent peak at 3.56 eV, where its cross-section for each volume is 83 μm² per μm³ and ε is −2.8 + 3.5i for the polarisation that absorbs most. By 5 eV that cross-section has risen further, to 100. The sphere's plasmon needs ε₁ near −3.5 and a small ε₂.", "From 3.74 eV to 4.39 eV, ε₁ is negative for one polarisation and positive for another, and that is the widest of several such stretches. But to count as hyperbolic it has to be larger in size than ε₂ in both, and no such range is 0.05 eV wide. Within that stretch it comes nearest at 4.00 eV, where ε is −1.4 + 3.0i at 12° from c and 1.4 + 4.3i at 42° from a."]}, "run_times": {"this_property": ["r²SCAN single point with independent-particle optics (12 atoms, 192 k-points, 215 bands, k·p interpolation between the k-points): 86 s on 16 vCPUs (AMD EPYC)."]}}